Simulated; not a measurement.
{"formula": "Na3EuTi2Nb2O12", "space_group": "P1", "property": "electric field gradients and quadrupole couplings", "method": {"name": "r²SCAN", "program": "dft", "known_error": "In our tests on 74 crystals, none a known magnet or with a U, 83 quadrupole couplings lay typically 10% from the measured ones, but small ones can be far off, and in four salts with nearly degenerate d orbitals Fe's Mössbauer splittings were mostly 1.6 to 3 times too large."}, "notes": ["The gradients are for atoms at rest. Vzz is the tensor's principal value of largest size. A coupling is the size of eQVzz/h, for the isotope's tabulated quadrupole moment Q (Stone, IAEA, INDC(NDS)-0833, 2021). A site's number counts its element's sites in the structure's order.", "Spin–orbit coupling is left out, which can move the gradients at and beside Eu. In our tests it moved some heavy elements' by next to nothing, and Bi's in Bi₂Se₃ by over half.", "The gradients are those of the magnetic state, whose order, uneven filling of the orbitals or slight distortion can give a site a gradient or an asymmetry that the structure's symmetry forbids. Where it makes a site's atoms differ, the largest is given. An NQR line leaves out the hyperfine field of that order, which would split it.", "The remaining notes are on the crystal's structure and ground state.", "r²SCAN puts Eu's filled 4f levels too high, which narrows the gap of a compound of divalent Eu or closes it, and its volume can be 5% too small. It also binds trivalent Eu too weakly, by about 0.6 eV for each Eu atom beyond its usual error, in our test against measurement.", "Beside the open 4f shell of trivalent Ce, Eu or Yb, the gap in r²SCAN usually opens at the 4f levels, and was 4 to 8 times too narrow in our tests on five oxides.", "r²SCAN can choose the wrong magnetic order, or give one to a crystal that really has none."], "caution": "Some of these results are doubtful; see the notes after them.", "values": {"sites": {"Na1": {"Vzz_1e21_V_per_m2": -1.2, "asymmetry": 0.74, "Vzz_axis": "at 31° to its shortest bond (to O)", "isotope": "23Na", "quadrupole_coupling_size_MHz": 3.01, "highest_NQR_line_MHz": 1.64}, "Na2": {"Vzz_1e21_V_per_m2": -0.79, "asymmetry": 0.59, "Vzz_axis": "at 41° to its shortest bond (to O)", "isotope": "23Na", "quadrupole_coupling_size_MHz": 1.98, "highest_NQR_line_MHz": 1.04}, "Na3": {"Vzz_1e21_V_per_m2": 0.78, "asymmetry": 0.19, "Vzz_axis": "at 77° to its shortest bond (to O)", "isotope": "23Na", "quadrupole_coupling_size_MHz": 1.95, "highest_NQR_line_MHz": 0.981}, "Eu": {"Vzz_1e21_V_per_m2": null}, "Ti1": {"Vzz_1e21_V_per_m2": 1.75, "asymmetry": 0.66, "isotope": "49Ti", "quadrupole_coupling_size_MHz": 10.5, "highest_NQR_line_MHz": 2.14}, "Ti2": {"Vzz_1e21_V_per_m2": -1.0, "asymmetry": 0.98, "isotope": "49Ti", "quadrupole_coupling_size_MHz": 5.97, "highest_NQR_line_MHz": 1.15}, "Nb1": {"Vzz_1e21_V_per_m2": 3.05, "asymmetry": 0.74, "isotope": "93Nb", "quadrupole_coupling_size_MHz": 23.6, "highest_NQR_line_MHz": 3.75}, "Nb2": {"Vzz_1e21_V_per_m2": -1.92, "asymmetry": 0.29, "isotope": "93Nb", "quadrupole_coupling_size_MHz": 14.8, "highest_NQR_line_MHz": 2.45}, "O1": {"Vzz_1e21_V_per_m2": -1.23, "asymmetry": 0.36, "isotope": "17O", "quadrupole_coupling_size_MHz": 0.759, "highest_NQR_line_MHz": 0.222}, "O2": {"Vzz_1e21_V_per_m2": -1.97, "asymmetry": 0.36, "isotope": "17O", "quadrupole_coupling_size_MHz": 1.22, "highest_NQR_line_MHz": 0.357}, "O3": {"Vzz_1e21_V_per_m2": -2.16, "asymmetry": 0.45, "isotope": "17O", "quadrupole_coupling_size_MHz": 1.33, "highest_NQR_line_MHz": 0.386}, "O4": {"Vzz_1e21_V_per_m2": 1.6, "asymmetry": 0.76, "isotope": "17O", "quadrupole_coupling_size_MHz": 0.992, "highest_NQR_line_MHz": 0.273}, "O5": {"Vzz_1e21_V_per_m2": 1.88, "asymmetry": 0.8, "isotope": "17O", "quadrupole_coupling_size_MHz": 1.16, "highest_NQR_line_MHz": 0.318}, "O6": {"Vzz_1e21_V_per_m2": -1.95, "asymmetry": 0.37, "isotope": "17O", "quadrupole_coupling_size_MHz": 1.21, "highest_NQR_line_MHz": 0.353}, "O7": {"Vzz_1e21_V_per_m2": -3.02, "asymmetry": 0.26, "isotope": "17O", "quadrupole_coupling_size_MHz": 1.87, "highest_NQR_line_MHz": 0.554}, "O8": {"Vzz_1e21_V_per_m2": -2.33, "asymmetry": 0.54, "isotope": "17O", "quadrupole_coupling_size_MHz": 1.44, "highest_NQR_line_MHz": 0.412}, "O9": {"Vzz_1e21_V_per_m2": -2.57, "asymmetry": 0.49, "isotope": "17O", "quadrupole_coupling_size_MHz": 1.59, "highest_NQR_line_MHz": 0.458}, "O10": {"Vzz_1e21_V_per_m2": 1.42, "asymmetry": 0.41, "isotope": "17O", "quadrupole_coupling_size_MHz": 0.88, "highest_NQR_line_MHz": 0.256}, "O11": {"Vzz_1e21_V_per_m2": 1.15, "asymmetry": 0.28, "isotope": "17O", "quadrupole_coupling_size_MHz": 0.712, "highest_NQR_line_MHz": 0.21}, "O12": {"Vzz_1e21_V_per_m2": -2.88, "asymmetry": 0.24, "isotope": "17O", "quadrupole_coupling_size_MHz": 1.78, "highest_NQR_line_MHz": 0.529}}}, "structure": {"cell": {"a": 5.433, "b": 5.499, "c": 7.726, "alpha": 90, "beta": 89.92, "gamma": 90.04}, "sites": [["Na", "1a", 0, 0, 0], ["Na", "1a", 0.003, 0.9496, 0.5017], ["Na", "1a", 0.4897, 0.4885, 0.0032], ["Eu", "1a", 0.4909, 0.4405, 0.5022], ["Ti", "1a", -0.0084, 0.4694, 0.2575], ["Ti", "1a", 0.5057, 0.969, 0.7506], ["Nb", "1a", -0.0067, 0.4765, 0.7616], ["Nb", "1a", 0.5022, 0.9701, 0.24], ["O", "1a", 0.0493, 0.4651, 0.0041], ["O", "1a", 0.204, 0.2157, 0.2993], ["O", "1a", 0.2047, 0.2144, 0.7032], ["O", "1a", 0.2875, 0.6972, 0.2897], ["O", "1a", 0.2888, 0.6998, 0.7137], ["O", "1a", 0.4238, 0.9953, 0.999], ["O", "1a", 0.5576, 0.0038, 0.5032], ["O", "1a", 0.6889, 0.2929, 0.7682], ["O", "1a", 0.6918, 0.2945, 0.2364], ["O", "1a", 0.7816, 0.7888, 0.7869], ["O", "1a", 0.7856, 0.786, 0.2131], ["O", "1a", 0.9127, 0.5212, 0.4994]], "relaxed_in": "r²SCAN", "starting_structure": "a calculated one from the Materials Project"}, "ground_state": {"method": "r²SCAN", "program": "dft", "energy_above_hull_meV_per_atom": 11, "magnetic_order": "ferromagnetic", "kind_of_order_is_decided_in_this_method": false}, "notes_on_the_results": {"notes": ["In 10²¹ V/m², Vzz comes out as +6.57 (asymmetry 0.35) at Eu. That isn't given as a value, since the f shell isn't half full, and this calculation can't be relied on for which of its orbitals are filled.", "Where the asymmetry is near 1, Vzz's sign and axis say little.", "The remaining notes are on the crystal's structure and ground state.", "Its Eu has a moment of about 6 μB, which marks it as trivalent, or nearly so. The real trivalent ion has no moment in its ground state, since its orbital moment, which is left out here, cancels its spin. r²SCAN also puts its one empty majority-spin 4f level at or just above the Fermi level, which closes any real gap or makes it far too narrow.", "The magnetic order is undecided, since the lowest states are too close to rank with confidence."]}, "run_times": {"this_property": ["r²SCAN single point with electric field gradients (20 atoms, 196 k-points, spin-polarised): 3.2 min on 16 vCPUs (Intel Xeon)."]}}